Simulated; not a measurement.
{"formula": "Sr3La(CN2)2F5", "space_group": "Cm", "property": "elastic stiffness", "method": {"name": "r²SCAN, from the stresses under strains of about 1% with the atoms relaxed, at 0 K", "program": "dft", "known_error": "In our tests of r²SCAN on semiconductors and insulators without moments, the bulk modulus was typically 6% from the measured one (167 crystals), and the shear modulus 4%, mostly too high (57)."}, "notes": ["The constants are the independent ones, in Voigt's notation, with x along a and y in the plane of a and b.", "The first three moduli are a polycrystal's, as Hill's means of Reuss's and Voigt's bounds, and they give the sound speeds and the Debye temperature. The hydrostatic bulk modulus is a single crystal's, in the limit of zero pressure. The minimum conductivity is Cahill's estimate of what vibrations alone would carry in the same solid fully disordered, at high temperature, and isn't the crystal's.", "An elastically stable crystal can still have unstable vibrations.", "The remaining notes are on the crystal's structure and ground state.", "The gap in r²SCAN is typically 20 to 30% too narrow, by our tests."], "structure": {"cell": {"a": 6.573, "b": 11.541, "c": 6.548, "beta": 119.81}, "sites": [["Sr", "2a", 0, 0, 0], ["Sr", "4b", 0.1735, 0.3418, 0.3314], ["La", "2a", 0.3319, 0, 0.6646], ["C", "4b", 0.1861, 0.2486, 0.8235], ["N", "4b", 0.1132, 0.3363, 0.7015], ["N", "4b", 0.2604, 0.1604, 0.9427], ["F", "2a", 0.4129, 0, 0.3367], ["F", "2a", 0.6592, 0, 0.0682], ["F", "2a", 0.924, 0, 0.5884], ["F", "4b", 0.061, 0.1383, 0.336]], "relaxed_in": "r²SCAN", "starting_structure": "a calculated one from the Materials Project"}, "values": {"bulk_modulus_GPa": 82.8, "shear_modulus_GPa": 31.3, "young_modulus_GPa": 83.4, "poisson_ratio": 0.33, "elastically_stable": true, "elastic_constants_GPa": {"C11": 131, "C12": 52.9, "C13": 49.7, "C22": 140, "C23": 74.6, "C33": 124, "C44": 36.3, "C55": 34.8, "C66": 19.2, "C15": 0.6, "C25": 5.8, "C35": 1.3, "C46": 0.5}, "density_g_per_cm3": 4.44, "hydrostatic_bulk_modulus_GPa": 82.3, "bulk_modulus_bounds_GPa": [82.3, 83.3], "shear_modulus_bounds_GPa": [30.0, 32.6], "universal_anisotropy_index": 0.45, "bulk_over_shear_modulus": 2.65, "young_moduli_along_x_y_z_GPa": [106, 89.8, 80.1], "linear_compressibilities_along_x_y_z_per_TPa": [4.75, 3.08, 4.31], "longitudinal_sound_speed_km_per_s": 5.29, "transverse_sound_speed_km_per_s": 2.65, "mean_sound_speed_km_per_s": 2.98, "debye_temperature_K": 364, "minimum_lattice_thermal_conductivity_W_per_m_K": 1.0}, "ground_state": {"method": "r²SCAN", "program": "dft", "energy_above_hull_meV_per_atom": 0, "magnetic_order": "none"}, "run_times": {"this_property": ["r²SCAN relaxation in a fixed cell for the elastic constants, 9 runs (15 atoms, 108 k-points): from 24 s (3 steps) to 4.8 min (6 steps) on 4 vCPUs, summing to 15 min."]}}